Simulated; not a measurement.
{"formula": "Cu2Mn3O8", "space_group": "C2/m", "property": "band gap and magnetic moments under pressure", "method": {"name": "r²SCAN+U (U = 1.7 eV on Mn), from cells of slightly less and more volume with the shape and atoms relaxed, at 0 K", "program": "dft", "known_error": "In our tests of r²SCAN on nine mostly stiff crystals without moments, the gap's dE/d ln V was on average 1.0 eV from the measured one and its dE/dP 7 meV per GPa, though a soft crystal's error per GPa can be many times that, and those tests say nothing of a magnet's slopes."}, "notes": ["The remaining notes are on the crystal's structure and ground state.", "r²SCAN binds monovalent Cu in oxides too weakly against divalent Cu and the metal, by about 0.1 eV for each Cu atom in our test against measurement. So it makes Cu₂O unstable against CuO and Cu, though the real one is stable.", "r²SCAN+U can choose the wrong magnetic order, or give one to a crystal that really has none."], "caution": "Some of these results are doubtful; see the notes after them.", "values": {"gap_slope_with_pressure_meV_per_GPa": 0.0, "gap_slope_with_log_volume_eV": 0.01, "least_direct_gap_slope_with_log_volume_eV": 0.47, "log_moment_slope_with_log_volume": 0.48, "hydrostatic_bulk_modulus_GPa": 154}, "structure": {"cell": {"a": 12.413, "b": 5.632, "c": 4.925, "beta": 130.5}, "sites": [["Cu", "4i", 0.2812, 0, 0.6301], ["Mn", "2a", 0, 0, 0], ["Mn", "4h", 0, 0.2581, 0.5], ["O", "4i", 0.1008, 0, 0.8397], ["O", "4i", 0.3962, 0, 0.1791], ["O", "8j", 0.1183, 0.229, 0.3731]], "relaxed_in": "r²SCAN+U (U = 1.7 eV on Mn)", "starting_structure": "a calculated one from the Alexandria database"}, "ground_state": {"method": "r²SCAN+U", "program": "dft", "energy_above_hull_meV_per_atom": 13, "band_gap_eV": 0.23, "magnetic_order": "ferrimagnetic"}, "notes_on_the_results": {"notes": ["With 1% less and more volume (steps of 0.01 in ln V), and the shape and atoms relaxed, in the same magnetic order, the pressure changes by +1.58 and −1.50 GPa, which is a bulk modulus of 154 GPa. Each 1% of volume changes a by 0.25%, b by 0.23% and c by 0.27%, and the angles too.", "The r²SCAN+U gap changes by 0 meV when squeezed and by 0 meV when stretched, so dE/d ln V is 0.01 eV and dE/dP is 0.0 meV per GPa.", "The least direct gap changes by −4 meV when squeezed and by +5 meV when stretched, so its dE/d ln V is 0.47 eV and its dE/dP is −3.1 meV per GPa.", "The integral of the spin density's size, which is 0.90 μB per atom, changes by −0.48% when squeezed and by +0.48% when stretched, so d ln m/d ln V is 0.48. The net moment doesn't change.", "A slope of under 1 eV in the volume is within the method's error, so even its sign is unsure.", "The remaining notes are on the crystal's structure and ground state.", "The crystal's relaxation moved far from the starting structure.", "The crystal has moments on Cu, which has no U, and in our tests on such compounds so narrow a gap in r²SCAN+U was typically a seventh of HSE06's."]}, "run_times": {"this_property": ["r²SCAN+U relaxation in a fixed cell, 7 runs (13 atoms, 288 k-points, spin-polarised): from 17 s (1 step) to 39 s (4 steps) on 16 vCPUs (AMD EPYC), summing to 3.3 min.", "r²SCAN+U single point with band energies, 3 runs (13 atoms, 288 k-points, bands at 275 k-points, spin-polarised): 22 to 36 s each on 16 vCPUs (AMD EPYC), summing to 85 s.", "Together these used 75 vCPU-minutes."]}}